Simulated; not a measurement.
{"formula": "Ca2Mg3Ga", "space_group": "R-3m", "property": "optical response and colour of a metal", "method": {"name": "r²SCAN", "program": "dft", "known_error": "In our tests on 21 metals, its reflectance near 633 nm missed the measured one by 4 percentage points in the median, but by 19 to 28 in copper, TiN and AuAl₂, and in an earlier test by 38 in VN."}, "notes": ["The spectrum is that of independent particles, without local fields or spin–orbit coupling. The free electrons' damping isn't calculated, but taken as 0.1 eV. The transitions between bands are smeared by 0.1 eV, and their lifetimes, which would smooth peaks and dips, are left out.", "A reflectance is a flat surface's at normal incidence, and the colour is that of its mirror reflection in daylight. They and ε are means over polarisations. The film is free-standing and has that mean ε, and the sunlight is AM1.5G. The sphere is far smaller than the wavelength, and a value for a range is a mean over photon energy.", "The lowest plasmon is taken as the first energy at which ε₁ rises through zero with an ε₂ under 2, or under 5 if that zero is sharp. The strongest peak of energy loss can lie far higher. Over 8 eV ε₁ often grazes zero, so the plasmon can be many eV wide, and another zero could have counted. Its energy hasn't been tested against measurement."], "structure": {"cell": {"a": 6.01, "c": 14.796}, "sites": [["Ca", "6c", 0, 0, 0.3727], ["Mg", "9d", 0.5, 0, 0.5], ["Ga", "3a", 0, 0, 0]], "relaxed_in": "r²SCAN", "starting_structure": "a calculated one from the Alexandria database"}, "values": {"unscreened_plasma_energy_of_free_electrons_eV": 4.9, "least_unscreened_plasma_energy_over_polarisations_eV": 4.48, "polarisation_of_plasmon_and_onset": "along c", "lowest_plasmon_eV": 10.89, "interband_onset_eV": null, "reflectance_percent": {"450 nm": 59, "550 nm": 75, "633 nm": 75, "650 nm": 74}, "permittivity_at_633_nm": {"ε1": -14, "ε2": 11}, "interband_ε2": {"0.5 eV": 94, "0.75 eV": 51, "1 eV": 34, "1.25 eV": 20, "1.5 eV": 17, "2 eV": 10, "3 eV": 6.4, "5 eV": 2.9}, "plasmonic_quality_−ε1/ε2_at_633_nm": 1.2, "colour_CIELAB": {"L*": 88, "a*": -2, "b*": 13, "C*": 13}, "sunlight_absorbed_by_an_opaque_piece_percent": 26, "daylight_through_a_10_nm_film_percent": 41, "width_of_hyperbolic_range_eV": 0.0, "absorption_of_a_small_sphere_in_water_um2_per_um3": {"400 to 700 nm": 29, "700 to 1350 nm": 3.7}, "mean_interband_ε2_from_800_to_2500_nm": 37}, "ground_state": {"method": "r²SCAN", "program": "dft", "energy_above_hull_meV_per_atom": 45, "magnetic_order": "none"}, "notes_on_the_results": {"notes": ["The free electrons' plasma energy is 4.90 eV (4.5 across c and 5.6 along c). The plasmon is given for light polarised along c, where the crystal conducts best. With the transitions between bands, the lowest plasmon lies at 10.89 eV, where that polarisation's ε₁ rises through zero and ε₂, with the free electrons' part, is 0.15.", "For light polarised along c, the ε₂ of the transitions between bands is already over 1 at 0.3 eV, the lowest energy that is looked at, so no onset is given. A clear window, in which it stays under 1 just above the plasmon, is looked for only where the plasmon lies under 5 eV.", "At 633 nm, by axis, ε is −14 + 14i across c and −15 + 6.1i along c. Depending on the polarisation, it reflects 71% across c and 83% along c, a contrast of 12 points.", "The absorption of a small sphere of it in water has no strong, clear peak between 0.5 and 5 eV, but rises to 174 μm² per μm³ by 5 eV. The sphere's plasmon needs ε₁ near −3.5 and a small ε₂."]}, "run_times": {"this_property": ["r²SCAN single point with independent-particle optics (6 atoms, 7×7×7 k-mesh, 88 bands, k·p interpolation between the k-points): 42 s on 4 vCPUs (AMD EPYC)."]}}